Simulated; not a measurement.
{"formula": "C6H4F3N", "space_group": "P2_12_12_1", "property": "relaxed structure and formation energy", "method": {"name": "r²SCAN+rVV10", "program": "dft", "known_error": "On molecular and organic crystals with hydrogen in our tests, none with a Hubbard U, it put 14 formation energies 0.1 eV per atom below their measured enthalpies, and made volumes 5% too small, on average. Its competing phases and elements may have used any of our builds. Put on one zero, their energies agreed within 0.13 meV per atom in nine of ten, but about one magnetic run in fifty ended in another state."}, "notes": ["The hull is built from a list of measured and predicted phases of these elements, in the same method. Most of those were relaxed by a learned potential and then loosely by DFT, which in a few left the potential's cell as it was.", "The formation energy leaves out zero-point energy, which matters with so much hydrogen, and in our tests those of compounds rich in N–H bonds lay 0.06 to 0.19 eV per atom below their measured enthalpies.", "The cohesive energy is relative to free atoms, and not to free molecules.", "An organic compound can lie far above the hull and still keep, since its bonds change only over high barriers.", "The groups are judged by their atoms' distances, and leave out bonds to metals.", "A label such as C1 counts that element's sites, in the structure's order.", "The formation energy is relative to graphite, H₂ molecules, N₂ molecules and F₂ molecules.", "Our list of phases has no other structure of this formula, so none was compared.", "In a crystal of molecules, the gap in r²SCAN+rVV10 was typically 35 to 45% narrower than by G₀W₀ in our tests."], "structure": {"cell": {"a": 3.754, "b": 6.045, "c": 24.662}, "sites": [["C", "4a", 0.0383, 0.2233, 0.1207], ["C", "4a", 0.1158, 0.1551, 0.6553], ["C", "4a", 0.1134, 0.0619, 0.0819], ["C", "4a", 0.1295, 0.2059, 0.1747], ["C", "4a", 0.2104, 0.124, 0.6018], ["C", "4a", 0.1981, -0.0147, 0.6908], ["H", "4a", -0.0238, 0.3025, 0.6682], ["H", "4a", 0.0064, 0.9437, 0.007], ["H", "4a", 0.064, 0.3356, 0.2032], ["H", "4a", 0.1662, 0.6961, 0.4812], ["N", "4a", 0.0331, 0.0872, 0.0275], ["F", "4a", 0.1379, 0.9045, 0.3966], ["F", "4a", 0.1285, 0.2824, 0.565], ["F", "4a", 0.1022, 0.006, 0.7434]], "relaxed_in": "r²SCAN+rVV10", "before_relaxation": {"source": "a measured one from the Crystallography Open Database", "space_group": "P2_12_12_1", "cell": {"a": 3.854, "b": 6.322, "c": 24.792}, "sites": [["C", "4a", 0.0624, 0.2034, 0.1206], ["C", "4a", 0.1172, 0.1606, 0.6538], ["C", "4a", 0.1384, 0.0551, 0.0817], ["C", "4a", 0.1376, 0.1805, 0.1744], ["C", "4a", 0.1996, 0.1243, 0.6006], ["C", "4a", 0.2017, 0.0037, 0.6892], ["H", "4a", 0.0078, 0.2876, 0.6652], ["H", "4a", 0.0632, 0.9647, 0.0109], ["H", "4a", 0.0811, 0.2868, 0.2], ["H", "4a", 0.1054, 0.6769, 0.4798], ["N", "4a", 0.0726, 0.0886, 0.027], ["F", "4a", 0.1028, 0.8818, 0.3959], ["F", "4a", 0.1172, 0.2746, 0.5636], ["F", "4a", 0.1217, 0.0306, 0.7425]]}}, "values": {"formation_energy_eV_per_atom": -0.49, "energy_above_hull_meV_per_atom": 311, "cohesive_energy_eV_per_atom": 4.99, "band_gap_eV": 3.8, "gap_is_direct": false, "least_direct_gap_eV": 3.81, "density_g_per_cm3": 1.75, "volume_Å3_per_atom": 9.99, "magnetic_order": "none", "covalent_groups_of_non_metals_per_formula_unit": {"C6H4F3N": 1}, "dimensions_of_bonding": 0, "is_polar": false, "nearest_neighbours_Å": {"H–N": 1.01, "C–H": 1.08, "C–F": 1.35, "C–N": 1.38}, "neighbours": {"C1, C5 and C6": "1 F at 1.35 Å and 2 C at 1.38 to 1.39 Å", "C2 and C4": "1 H at 1.08 Å and 2 C at 1.38 Å (C–C–C 116 to 117°)", "C3": "1 N at 1.38 Å and 2 C at 1.39 Å", "H1 and H3": "1 C at 1.08 Å", "H2": "1 N at 1.01 Å, facing 1 F at 2.09 Å (N–H···F 148°)", "H4": "1 N at 1.02 Å, facing 1 N at 2.07 Å (N–H···N 158°)", "N": "2 H at 1.01 and 1.02 Å (112° apart) and 1 C at 1.38 Å", "F1, F2 and F3": "1 C at 1.35 Å"}, "lowest_mixture_of_other_formulas": [{"formula": "NH4(HF)3F", "space_group": "R3c", "share_of_atoms": 0.49, "formation_energy_eV_per_atom": -1.365, "structure_is_from": "the Materials Project"}, {"formula": "C", "share_of_atoms": 0.416}, {"formula": "CF4", "space_group": "C2/c", "share_of_atoms": 0.064, "formation_energy_eV_per_atom": -2.036, "structure_is_from": "the Materials Project"}, {"formula": "N2", "space_group": "P4_2/mnm", "share_of_atoms": 0.031, "formation_energy_eV_per_atom": -0.047, "structure_is_from": "the Materials Project"}], "energy_above_that_mixture_meV_per_atom": 311}, "measured": ["Measured at 200 K: a = 3.854 Å, b = 6.322 Å and c = 24.792 Å (Betz and Klüfers, Acta Crystallographica E, 2008; COD 2219974). The relaxed volume is 7.3% smaller. In the measured cell, the relaxed fractional coordinates put every atom but H within 0.20 Å of its measured place, and every H within 0.33 Å. A measured place of H is often rough, above all where it was found with X-rays, which hardly see H and put it too near the atom that it is bonded to.", "Measured: volume 10.79 Å³/atom (200 K, diffraction)."], "notes_on_the_results": {"notes": ["DFT reaches this structure both by itself and after a learned potential has taken the relaxation's first steps. No distortion of lower symmetry was looked for, except any that an order of spins or orbitals brings, so the crystal may be unstable against one.", "Its volume ends 7% smaller than in the measured structure from which it began. The calculation leaves out thermal and zero-point expansion.", "The strongest bonds, judged by their lengths, form separate C₆H₄NF₃ groups, and the shortest contact between those is H–N at 2.07 Å. Between atoms other than H it is F–F at 2.81 Å.", "The relaxed crystal is itself among the listed phases, and the Materials Project or the COD lists a sample in its space group.", "No moments survive from a start with parallel spins.", "The band gap is indirect, from the zone-boundary point k = (0, 0.5, 0) to Γ. The least direct gap lies at Γ. Here k is in the reciprocal axes of the conventional cell."]}, "run_times": {"relaxation_and_ground_state": ["The learned potential PET-MAD, first guess at the structure, which DFT may not use (56 atoms): 24 s on 4 vCPUs (AMD EPYC).", "r²SCAN+rVV10 single point, 2 runs (56 atoms, 18 k-points, spin-polarised): 18 to 33 s each on 16 vCPUs.", "r²SCAN+rVV10 relaxation, 4 runs (56 atoms): from 20 s (18 k-points, 10 steps) to 41 s (18 k-points, 12 steps) on 16 vCPUs, summing to 1.8 min.", "r²SCAN+rVV10 single point with band energies, 2 runs (56 atoms, 20 k-points): 13 s (bands at 12 k-points) and 35 s (bands at 52 k-points) on 16 vCPUs.", "Together these used 57 vCPU-minutes."]}}